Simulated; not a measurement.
{"formula": "C10H8Cl2N2S2Si", "space_group": "P-1", "property": "relaxed structure and formation energy", "method": {"name": "r²SCAN+rVV10", "program": "dft", "known_error": "On molecular and organic crystals with hydrogen in our tests, none with a Hubbard U, it put 14 formation energies 0.1 eV per atom below their measured enthalpies, and made volumes 5% too small, on average. Its competing phases and elements may have used any of our builds. Put on one zero, their energies agreed within 0.13 meV per atom in nine of ten, but about one magnetic run in fifty ended in another state."}, "notes": ["The hull is built from a list of measured and predicted phases of these elements, in the same method. Most of those were relaxed by a learned potential and then loosely by DFT, which in a few left the potential's cell as it was.", "The formation energy leaves out zero-point energy, which matters with so much hydrogen.", "The cohesive energy is relative to free atoms, and not to free molecules.", "An organic compound can lie far above the hull and still keep, since its bonds change only over high barriers.", "The groups are judged by their atoms' distances, and leave out bonds to metals.", "A label such as N1 counts that element's sites, in the structure's order.", "Our list of phases has no other structure of this formula, so none was compared.", "In a crystal of molecules, the gap in r²SCAN+rVV10 was typically 35 to 45% narrower than by G₀W₀ in our tests."], "structure": {"cell": {"a": 6.963, "b": 8.034, "c": 12.055, "alpha": 83.22, "beta": 87.16, "gamma": 67.05}, "sites": [["N", "2i", 0.1698, 0.2041, 0.386], ["N", "2i", 0.3242, 0.0735, 0.1872], ["H", "2i", 0.1972, 0.9682, 0.4854], ["H", "2i", 0.2093, 0.0052, 0.9303], ["H", "2i", 0.21, 0.3168, 0.9177], ["H", "2i", 0.2734, 0.5575, 0.4495], ["H", "2i", 0.3288, 0.058, 0.6487], ["H", "2i", 0.3665, 0.3579, 0.6287], ["H", "2i", 0.4885, 0.6233, 0.1703], ["H", "2i", 0.4748, 0.2462, 0.136], ["Si", "2i", 0.0481, 0.2096, 0.2438], ["C", "2i", 0.1881, 0.3672, 0.3731], ["C", "2i", 0.2178, 0.0956, 0.4823], ["C", "2i", 0.2615, 0.4261, 0.4598], ["C", "2i", 0.2909, 0.1469, 0.5713], ["C", "2i", 0.3128, 0.3136, 0.5593], ["C", "2i", 0.3245, 0.9034, 0.1996], ["C", "2i", 0.34, 0.0331, 0.894], ["C", "2i", 0.3407, 0.2077, 0.8853], ["C", "2i", 0.4914, 0.758, 0.1621], ["C", "2i", 0.4876, 0.1067, 0.1421], ["S", "2i", 0.0944, 0.9113, 0.2642], ["S", "2i", 0.0989, 0.4728, 0.2418], ["Cl", "2i", 0.0822, 0.7205, 0.9242], ["Cl", "2i", 0.261, 0.7059, 0.6765]], "relaxed_in": "r²SCAN+rVV10", "before_relaxation": {"source": "a measured one from the Crystallography Open Database", "space_group": "P-1", "cell": {"a": 7.123, "b": 8.07, "c": 12.208, "alpha": 82.61, "beta": 86.81, "gamma": 67.85}, "sites": [["N", "2i", 0.1708, 0.2051, 0.3827], ["N", "2i", 0.323, 0.0749, 0.1878], ["H", "2i", 0.2021, 0.9838, 0.4867], ["H", "2i", 0.2318, 0.0078, 0.9207], ["H", "2i", 0.2368, 0.3003, 0.9046], ["H", "2i", 0.2749, 0.5406, 0.4463], ["H", "2i", 0.3217, 0.0728, 0.6339], ["H", "2i", 0.3556, 0.3524, 0.614], ["H", "2i", 0.4829, 0.6448, 0.1741], ["H", "2i", 0.4857, 0.2264, 0.1354], ["Si", "2i", 0.0523, 0.2102, 0.2416], ["C", "2i", 0.1889, 0.3686, 0.3692], ["C", "2i", 0.2175, 0.0966, 0.479], ["C", "2i", 0.26, 0.4275, 0.4553], ["C", "2i", 0.2876, 0.1493, 0.5661], ["C", "2i", 0.3081, 0.3154, 0.5539], ["C", "2i", 0.3205, 0.9059, 0.2012], ["C", "2i", 0.3471, 0.0301, 0.8905], ["C", "2i", 0.3498, 0.2043, 0.8799], ["C", "2i", 0.4847, 0.7628, 0.1663], ["C", "2i", 0.4867, 0.1074, 0.1432], ["S", "2i", 0.093, 0.9156, 0.2639], ["S", "2i", 0.105, 0.4712, 0.2383], ["Cl", "2i", 0.0681, 0.723, 0.9242], ["Cl", "2i", 0.248, 0.707, 0.68]]}}, "values": {"formation_energy_eV_per_atom": -0.184, "energy_above_hull_meV_per_atom": 245, "cohesive_energy_eV_per_atom": 4.94, "band_gap_eV": 2.72, "gap_is_direct": false, "least_direct_gap_eV": 2.77, "density_g_per_cm3": 1.72, "volume_Å3_per_atom": 12.33, "magnetic_order": "none", "covalent_groups_of_non_metals_per_formula_unit": {"C10H8Cl2N2S2Si": 1}, "dimensions_of_bonding": 0, "is_polar": false, "nearest_neighbours_Å": {"H–C": 1.08, "N–C": 1.34, "C–S": 1.73, "N–Si": 1.94, "Si–Cl": 2.18}, "neighbours": {"N1 and N2": "2 C at 1.34 to 1.36 Å (121 to 122° apart) and 1 Si at 1.94 Å", "H1, H2, H3, H4, H5, H6, H7 and H8": "1 C at 1.08 Å", "Si": "2 N at 1.94 Å (90° apart), 2 Cl at 2.18 and 2.20 Å and 2 S at 2.27 Å [SiN₂Cl₂S₂ octahedron, angles 73 to 99°]", "C1 and C6": "1 N at 1.36 Å, 1 C at 1.39 Å (N–C–C 121°) and 1 S at 1.73 Å", "C2 and C10": "1 H at 1.08 Å, 1 N at 1.34 Å and 1 C at 1.38 Å (N–C–C 120°)", "C3, C4, C5, C7, C8 and C9": "1 H at 1.08 Å and 2 C at 1.38 to 1.40 Å (C–C–C 118 to 121°)", "S1 and S2": "1 C at 1.73 Å and 1 Si at 2.27 Å (C–S–Si 78°)", "Cl1 and Cl2": "1 Si at 2.18 to 2.20 Å"}, "lowest_mixture_of_other_formulas": [{"formula": "NH4Cl", "space_group": "P-43m", "share_of_atoms": 0.48, "formation_energy_eV_per_atom": -0.706, "structure_is_from": "the Materials Project"}, {"formula": "C", "share_of_atoms": 0.4}, {"formula": "SiS2", "space_group": "P2_1/c", "share_of_atoms": 0.12, "formation_energy_eV_per_atom": -0.753, "structure_is_from": "the Materials Project"}], "energy_above_that_mixture_meV_per_atom": 245}, "measured": ["Measured at 173 K: a = 7.123 Å, b = 8.070 Å, c = 12.208 Å, α = 82.61°, β = 86.81° and γ = 67.85° (Inorganic Chemistry, 2013; COD 4336093). The relaxed volume is 4.3% smaller. In the measured cell, the relaxed fractional coordinates put every atom but H within 0.10 Å of its measured place, and every H within 0.25 Å. A measured place of H is often rough, above all where it was found with X-rays, which hardly see H and put it too near the atom that it is bonded to."], "notes_on_the_results": {"notes": ["DFT reaches this structure both by itself and after a learned potential has taken the relaxation's first steps. No distortion of lower symmetry was looked for, except any that an order of spins or orbitals brings, so the crystal may be unstable against one.", "The strongest bonds, judged by their lengths, form separate H₈SiC₁₀N₂S₂Cl₂ groups, and the shortest contact between those is H–H at 2.60 Å. Between atoms other than H it is C–C at 3.22 Å.", "The formation energy is relative to N₂ molecules, H₂ molecules, diamond Si, graphite, orthorhombic S₈ and Cl₂ molecules.", "The SiS₂ in the mixture lies 7 meV per atom below a measured form, which is in space group Ibam (COD 1010272).", "No moments survive from a start with parallel spins.", "The band gap is indirect, from Γ to a point near k = (−0.33, 0.07, 0.11). The least direct gap lies at a point near k = (0.06, 0.03, −0.1). Here k is in the reciprocal axes of the conventional cell."]}, "run_times": {"relaxation_and_ground_state": ["The learned potential PET-MAD, first guess at the structure, which DFT may not use (50 atoms): 19 s on 4 vCPUs (Intel Xeon).", "r²SCAN+rVV10 single point, 2 runs (50 atoms, 18 k-points, spin-polarised): 13 to 14 s each on 16 vCPUs (AMD EPYC).", "r²SCAN+rVV10 relaxation, 3 runs (50 atoms): from 18 s (12 k-points, 9 steps) to 35 s (18 k-points, 11 steps) on 16 vCPUs (AMD EPYC), summing to 75 s.", "r²SCAN+rVV10 single point with band energies, 3 runs (50 atoms, 18 k-points): from 13 s (bands at 15 k-points) to 28 s (bands at 95 k-points) on 16 vCPUs (AMD EPYC), summing to 62 s.", "Together these used 45 vCPU-minutes."]}}